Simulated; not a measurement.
{"formula": "CoNiIrGa", "space_group": "F-43m", "property": "magnetic moments under pressure", "method": {"name": "r²SCAN, from cells of slightly less and more volume with the shape and atoms relaxed, at 0 K", "program": "dft", "known_error": "In our tests of r²SCAN on three strongly magnetic metals, the net moment's fall with pressure was within 12% of the measured one in two of them, but three times too small in YFe₂, and in 29 crystals whose d ln m/d ln V was 1 or more, another meta-GGA found no magnetic order in half, and typically differed by a factor of two in the rest."}, "notes": ["The values leave out spin–orbit coupling.", "The remaining notes are on the crystal's structure and ground state.", "r²SCAN puts the magnetic metals Cr, Fe and Co too low in energy beside many of their compounds, so one that has been made can seem unstable, most of all where that element is among its competing phases.", "r²SCAN can give a metal moments that are too large, or that the real one lacks, and can choose the wrong order."], "values": {"log_moment_slope_with_log_volume": 0.88, "hydrostatic_bulk_modulus_GPa": 210}, "structure": {"cell": {"a": 5.845}, "sites": [["Co", "4a", 0, 0, 0], ["Ni", "4c", 0.25, 0.25, 0.25], ["Ir", "4b", 0.5, 0.5, 0.5], ["Ga", "4d", 0.75, 0.75, 0.75]], "relaxed_in": "r²SCAN", "starting_structure": "a calculated one from the Open Quantum Materials Database"}, "ground_state": {"method": "r²SCAN", "program": "dft", "energy_above_hull_meV_per_atom": 70, "magnetic_order": "ferromagnetic"}, "notes_on_the_results": {"notes": ["With 2% less and more volume (steps of 0.02 in ln V), and the shape and atoms relaxed, in the same magnetic order, the pressure changes by +4.39 and −4.00 GPa, which is a bulk modulus of 210 GPa.", "The integral of the spin density's size, which is 0.82 μB per atom, changes by −1.83% when squeezed and by +1.68% when stretched, so d ln m/d ln V is 0.88. The net moment changes by −0.050 and +0.046 μB per formula unit."]}, "run_times": {"this_property": ["r²SCAN relaxation in a fixed cell, 3 runs (4 atoms, 16×16×16 k-mesh, spin-polarised, 1 step): 10 to 12 s each on 16 vCPUs (Intel Xeon), summing to 33 s."]}}